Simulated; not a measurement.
{"formula": "TlCd(NO2)3", "space_group": "R3", "property": "Raman spectrum", "method": {"name": "harmonic modes at Γ, from force constants, Born charges and Raman tensors by perturbation theory in r²SCAN, with Placzek's formula for a powder's areas at 532 nm and 300 K, off resonance", "program": "The DFT code, with our own scripts for the modes, their symmetries and their areas", "known_error": "In our tests on 40 insulators, half of 110 measured Raman lines were met within 1.4%, and nine in ten within 7%; the line of largest area was the one that is measured strongest in 8 of 10 crystals (whose spectra we took from memory), and no efficiency was set against a measured one."}, "notes": ["Strongest means of largest area. Widths aren't calculated, and a narrow line may stand taller.", "Only a few kinds of bond are examined in naming a mode's motion, so it may also stretch others.", "The vibrations are calculated without spin–orbit coupling, which can shift them with such heavy atoms.", "Stability away from Γ wasn't calculated.", "The remaining notes are on the crystal's structure and ground state.", "The gap of an oxide of Zn, Cd, In or tetravalent Sn in r²SCAN is often half the real one.", "With spin–orbit coupling a gap in r²SCAN is usually too narrow, so it needn't be nearer the real one than the gap without."], "caution": "Some of these results are doubtful; see the notes after them.", "values": {"lines_allowed_by_symmetry": 20, "strongest_line_cm-1": 116, "strongest_line_percent_of_area": 22, "strongest_line_efficiency_1e-9_per_cm_per_sr": 360, "total_efficiency_1e-9_per_cm_per_sr": 1600, "lines": [{"frequency_cm-1": 43, "symmetry": "E", "area_percent_of_strongest": null, "kinetic_energy_and_motion": "Tl 54%, Cd 25%"}, {"frequency_cm-1": 45, "symmetry": "A", "area_percent_of_strongest": null, "kinetic_energy_and_motion": "Tl 54%, Cd 24%, O 15%"}, {"frequency_cm-1": 90, "symmetry": "E", "area_percent_of_strongest": 50, "kinetic_energy_and_motion": "O 74%, N 17%; shifts NO₂ groups"}, {"frequency_cm-1": 100, "symmetry": "A", "area_percent_of_strongest": 29, "kinetic_energy_and_motion": "O 79%, N 18%; shifts NO₂ groups"}, {"frequency_cm-1": 116, "symmetry": "E", "area_percent_of_strongest": 100, "kinetic_energy_and_motion": "O 74%, Cd 17%"}, {"frequency_cm-1": 130, "symmetry": "E", "area_percent_of_strongest": 66, "kinetic_energy_and_motion": "O 68%, N 22%; shifts NO₂ groups"}, {"frequency_cm-1": 132, "symmetry": "A", "area_percent_of_strongest": 11, "kinetic_energy_and_motion": "O 43%, Cd 35%, N 23%; shifts NO₂ groups"}, {"frequency_cm-1": 137, "symmetry": "A", "area_percent_of_strongest": 80, "kinetic_energy_and_motion": "O 90%; turns NO₂ groups"}, {"frequency_cm-1": 165, "symmetry": "A", "area_percent_of_strongest": 2, "kinetic_energy_and_motion": "O 87%; turns NO₂ groups"}, {"frequency_cm-1": 174, "symmetry": "E", "area_percent_of_strongest": 5, "kinetic_energy_and_motion": "O 84%; turns NO₂ groups"}, {"frequency_cm-1": 235, "symmetry": "E", "area_percent_of_strongest": 6, "kinetic_energy_and_motion": "O 68%, N 21%; shifts NO₂ groups"}, {"frequency_cm-1": 256, "symmetry": "A", "area_percent_of_strongest": 8, "kinetic_energy_and_motion": "O 70%, N 19%; shifts NO₂ groups"}, {"frequency_cm-1": 396, "symmetry": "A", "area_percent_of_strongest": 7, "kinetic_energy_and_motion": "N 69%, O 31%; turns NO₂ groups"}, {"frequency_cm-1": 402, "symmetry": "E", "area_percent_of_strongest": 11, "kinetic_energy_and_motion": "N 69%, O 31%; turns NO₂ groups"}, {"frequency_cm-1": 855, "symmetry": "E", "area_percent_of_strongest": 5, "kinetic_energy_and_motion": "O 80%, N 20%; bends NO₂ groups"}, {"frequency_cm-1": 857, "symmetry": "A", "area_percent_of_strongest": 22, "kinetic_energy_and_motion": "O 80%, N 20%; bends NO₂ groups"}, {"frequency_cm-1": 1284, "symmetry": "E", "area_percent_of_strongest": 4, "kinetic_energy_and_motion": "N 62%, O 38%; stretches N–O antisymmetrically"}, {"frequency_cm-1": 1295, "symmetry": "A", "area_percent_of_strongest": 2, "kinetic_energy_and_motion": "N 63%, O 37%; stretches N–O antisymmetrically"}, {"frequency_cm-1": 1369, "symmetry": "E", "area_percent_of_strongest": 22, "kinetic_energy_and_motion": "N 54%, O 46%; stretches N–O"}, {"frequency_cm-1": 1370, "symmetry": "A", "area_percent_of_strongest": 17, "kinetic_energy_and_motion": "N 53%, O 47%; stretches N–O symmetrically"}], "optical_modes_by_where_symmetry_allows_them": {"Raman and infrared": "10A + 10E"}, "mean_electronic_permittivity": 3.29}, "structure": {"cell": {"a": 7.615, "c": 9.151}, "sites": [["Tl", "3a", 0, 0, 0], ["Cd", "3a", 0, 0, 0.4758], ["N", "9b", 0.1699, 0.7814, 0.32], ["O", "9b", 0.0013, 0.7671, 0.2945], ["O", "9b", 0.1119, 0.3764, 0.4265]], "relaxed_in": "r²SCAN", "starting_structure": "a calculated one from the Materials Project"}, "ground_state": {"method": "r²SCAN", "program": "dft", "energy_above_hull_meV_per_atom": 106, "magnetic_order": "none"}, "notes_on_the_results": {"notes": ["Its lines under 50 cm⁻¹ aren't counted among the strongest, in the shares or in the efficiencies. They lie close to the laser's own line, and their areas go nearly as the inverse square of an unsure frequency. As calculated, and in percent of the strongest line above 50 cm⁻¹, those areas are 8 at 43 and 2 at 45 cm⁻¹.", "The line at 137 cm⁻¹ is 80% as strong as the strongest, so the calculation's error could make them change places.", "For the three strongest lines above 50 cm⁻¹, the sites with at least 15% of the kinetic energy are: O2 (38%), O1 (36%) and Cd (17%) in the E line at 116 cm⁻¹; O1 (61%) and O2 (29%) in the A line at 137 cm⁻¹; O2 (40%), O1 (29%) and N (22%) in the E line at 130 cm⁻¹. An element's sites are numbered in the structure's order.", "With a least direct gap of only 2.50 eV in r²SCAN, the Raman strengths are rough, and in our test a gap of 1.2 eV gave ZnO the wrong strongest line. They grow fast as a gap narrows, so any error in the gap shows in them, and a laser of 2.33 eV that is near the real gap, or above it, gives other strengths, by resonance.", "Polar modes are given at their transverse frequencies, with only the Raman area that is scattered within about 15 cm⁻¹ of those. Their longitudinal and oblique waves scatter at other frequencies, up to 1383 cm⁻¹, and are left out of the lines, the total and the shares.", "The remaining notes are on the crystal's structure and ground state.", "Learned potentials relaxed some other structures of this formula and put them higher, and DFT didn't calculate them, so one may still be lower."]}, "run_times": {"this_property": ["r²SCAN DFPT Γ-point phonons, permittivity and Born charges with their ground state (11 atoms, 108 k-points, further k-points of its own for the field's response): 20 s on 16 vCPUs (AMD EPYC).", "r²SCAN DFPT Raman tensors and χ⁽²⁾ with their ground state (11 atoms, 5×5×5 k-mesh, further k-points of its own for the field's response): 43 s on 16 vCPUs (AMD EPYC).", "Together these used 17 vCPU-minutes."]}}